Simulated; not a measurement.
{"formula": "LaRhO3", "space_group": "Pnma", "property": "relaxed structure and ground state", "method": {"name": "B3LYP", "program": "dft", "in_general": "The crystal is relaxed with density functional theory in a plane-wave PAW code, using B3LYP, a hybrid functional that was fitted to molecules, with a fifth of exact exchange, with spin. DFT starts from a learned potential's guess (PET-MAD or PET-OMat) where that lies near the starting structure, and from the starting structure too where the guess goes far. A few collinear magnetic orders are tried wherever a moment survives, and the relaxation keeps the starting symmetry unless such an order lowers it. All this is at 0 K, for perfectly ordered crystals, without zero-point energy, spin–orbit coupling, a Hubbard U or long-range dispersion forces. Here r²SCAN relaxes each crystal first and searches its magnetic orders. B3LYP then relaxes it again on a coarser k-mesh, and its energy is corrected to the usual mesh by the change that r²SCAN shows between the two. In HSE06, where we tested it, that leaves an error of about 2 meV per atom in an insulator, and up to 20 in a metal. Where both functionals give a crystal no moments and a gap of over 0.15 eV, and r²SCAN shows that the coarser mesh displaces its structure, that is corrected in the same way."}, "values": {"volume_Å3_per_atom": 12.88, "density_g_per_cm3": 7.48, "formation_energy_eV_per_atom": -2.444, "band_gap_eV": 2.42, "least_direct_gap_eV": 2.42, "magnetic_order": "none"}, "structure": {"cell": {"a": 5.802, "b": 7.963, "c": 5.573}, "sites": [["La", "4c", 0.0601, 0.25, 0.485], ["Rh", "4a", 0, 0, 0], ["O", "4c", 0.47, 0.25, 0.5988], ["O", "8d", 0.2011, 0.5509, 0.6965]], "relaxed_in": "B3LYP", "starting_structure": "a measured one from the Crystallography Open Database", "before_relaxation": {"space_group": "Pnma", "cell": {"a": 5.7, "b": 7.897, "c": 5.524}, "sites": [["La", "4c", 0.057, 0.25, 0.486], ["Rh", "4a", 0, 0, 0], ["O", "4c", 0.4796, 0.25, 0.5918], ["O", "8d", 0.2022, 0.5475, 0.697]]}}, "measured": ["Measured at 294 K: a = 5.700 Å, b = 7.897 Å and c = 5.524 Å (Macquart et al., Crystal Growth & Design, 2006; COD 4511446). The relaxed volume is 3.5% larger. In the measured cell, the relaxed fractional coordinates put every atom within 0.07 Å of its measured place."], "notes_on_the_results": {"notes": ["Relaxed LaRhO₃: space group Pnma, 20 atoms in the primitive cell, 12.88 Å³ per atom, 7.48 g/cm³", "Neighbours: La has 8 O at 2.38 to 2.79 Å [1 more O at 3.30 Å]. Rh has 6 O (2 at 2.07 and 4 at 2.09 Å) [RhO₆ octahedron]. O1 has 2 Rh at 2.07 Å (148° apart) and 2 La at 2.38 and 2.46 Å. O2 has 2 Rh at 2.09 Å (148° apart) and 3 La (1 at 2.42, 1 at 2.65 and 1 at 2.79 Å). The shortest La–Rh distance is 3.24 Å, La–La 3.91 Å and Rh–Rh 3.98 Å.", "Formation energy: −2.444 eV per atom, from double hcp La (space group P6_3/mmc), fcc Rh (space group Fm-3m) and O₂ molecules.", "Magnetism: no moments. No lower state with moments came from a search in r²SCAN, or from a start with high spins in B3LYP.", "r²SCAN had relaxed the crystal to 12.54 Å³ per atom.", "Band gap (B3LYP): 2.42 eV, direct, at Γ. On this structure r²SCAN's gap is 0.80 eV, and direct."]}, "run_times": {"this_calculation": ["r²SCAN single point, 5 runs (20 atoms): from 8 s (32 k-points) to 44 s (192 k-points) on 4 vCPUs, summing to 1.9 min.", "r²SCAN relaxation (20 atoms, 72 k-points, 5 steps): 9 s on 16 vCPUs (AMD EPYC).", "B3LYP single point, 3 runs (20 atoms): from 31 s (64 k-points) to 66 s (32 k-points, spin-polarised) on 16 vCPUs (AMD EPYC), summing to 2.4 min.", "B3LYP single point, 2 runs (20 atoms, 32 k-points): 60 s and 3.5 min (spin-polarised) on 16 vCPUs.", "PBEsol+U single point (20 atoms, 18 k-points, spin-polarised): 18 s on 4 vCPUs (Intel Xeon).", "B3LYP relaxation (20 atoms, 32 k-points, 6 steps): 79 s on 16 vCPUs (AMD EPYC).", "r²SCAN single point with band energies (20 atoms, 96 k-points, bands at 114 k-points): 12 s on 16 vCPUs (AMD EPYC).", "r²SCAN single point with band energies (20 atoms, 96 k-points, bands at 5 k-points): 25 s on 4 vCPUs (Intel Xeon).", "B3LYP single point with band energies (20 atoms, 64 k-points, bands at 4 k-points): 81 s on 16 vCPUs (Intel Xeon).", "Together these used 2.8 vCPU-hours."]}}